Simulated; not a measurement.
{"formula": "Li3In(PO4)2", "space_group": "C2/m", "property": "relaxed structure and formation energy", "method": {"name": "r²SCAN", "program": "dft", "known_error": "On oxides and halides in our tests, it missed measured formation enthalpies by 0.07 eV per atom and volumes by 1% on average. Its competing phases and elements may have used any of our builds. Put on one zero, their energies agreed within 0.13 meV per atom in nine of ten, but about one magnetic run in fifty ended in another state."}, "notes": ["A learned potential took the relaxation's first steps, and DFT finished it. No distortion of lower symmetry was looked for, except any that an order of spins or orbitals brings, so the crystal may be unstable against one.", "The hull is built from a list of measured and predicted phases of these elements, in the same method. Most of those were relaxed by a learned potential and then loosely by DFT, which in a few left the potential's cell as it was.", "A label such as Li1 counts that element's sites, in the structure's order.", "The formation energy is relative to bcc Li, tetragonal In, black P (measured enthalpies usually start from red P or else from white P, which lies higher) and O₂ molecules.", "Our list of phases has no other structure of this formula, so none was compared.", "The gap in r²SCAN is typically 20 to 30% too narrow, by our tests."], "structure": {"cell": {"a": 8.306, "b": 5.509, "c": 6.204, "beta": 90.44}, "sites": [["Li", "2a", 0, 0, 0], ["Li", "4i", 0.3322, 0, 0.2172], ["In", "2c", 0, 0, 0.5], ["P", "4i", 0.3527, 0, 0.7401], ["O", "4i", 0.2417, 0, 0.9306], ["O", "4i", 0.2571, 0, 0.5254], ["O", "8j", 0.0316, 0.2759, 0.254]], "relaxed_in": "r²SCAN", "before_relaxation": {"source": "a calculated one, made by putting other elements into a structure from the Materials Project or the Crystallography Open Database and relaxing it with the learned potential PET-OMat", "space_group": "C2/m", "cell": {"a": 8.367, "b": 5.576, "c": 6.29, "beta": 90.34}, "sites": [["Li", "2a", 0, 0, 0], ["Li", "4i", 0.3331, 0, 0.2181], ["In", "2c", 0, 0, 0.5], ["P", "4i", 0.3526, 0, 0.7411], ["O", "4i", 0.2434, 0, 0.9326], ["O", "4i", 0.2571, 0, 0.5276], ["O", "8j", 0.0314, 0.2763, 0.2537]]}}, "values": {"formation_energy_eV_per_atom": -2.426, "energy_above_hull_meV_per_atom": 19, "cohesive_energy_eV_per_atom": 5.04, "band_gap_eV": 4.44, "gap_is_direct": false, "least_direct_gap_eV": 4.61, "density_g_per_cm3": 3.81, "volume_Å3_per_atom": 10.14, "magnetic_order": "none", "dimensions_of_bonding": 3, "is_polar": false, "nearest_neighbours_Å": {"P–O": 1.5, "Li–O": 1.92, "In–O": 2.14}, "neighbours": {"Li1": "6 O (2 at 2.06 and 4 at 2.20 Å) [LiO₆ octahedron]", "Li2": "4 O (1 at 1.92, 1 at 2.02 and 2 at 2.08 Å) [LiO₄, with angles of 73, 98, 114 and 139°]", "In": "6 O (2 at 2.14 and 4 at 2.17 Å) [InO₆ octahedron, angles 86 to 94°]", "P": "4 O (1 at 1.50, 1 at 1.54 and 2 at 1.57 Å)", "O1": "1 P at 1.50 Å and 2 Li at 1.92 and 2.06 Å", "O2": "1 P at 1.54 Å, 1 Li at 2.02 Å and 1 In at 2.14 Å", "O3": "1 P at 1.57 Å, 2 Li at 2.08 and 2.20 Å and 1 In at 2.17 Å"}, "shortest_distances_of_other_pairs_Å": {"Li–Li": 3.06, "Li–In": 3.1}, "lowest_mixture_of_other_formulas": [{"formula": "Li3PO4", "space_group": "Pmn2_1", "share_of_atoms": 0.571, "formation_energy_eV_per_atom": -2.588, "structure_is_from": "the Materials Project"}, {"formula": "InPO4", "space_group": "Cmcm", "share_of_atoms": 0.429, "formation_energy_eV_per_atom": -2.253, "structure_is_from": "the Materials Project"}], "energy_above_that_mixture_meV_per_atom": 19}, "notes_on_the_results": {"notes": ["Through its 6 O, Li1 shares edges with 2 In, and corners with 6 Li (Li–O–Li 100 to 104°) and 6 P. Through its 4 O, Li2 shares an edge with 1 P, and corners with 3 Li (Li–O–Li 100 to 104°), 3 In and 2 P. Through its 6 O, In shares edges with 2 Li, and corners with 6 Li and 6 P. Through its 4 O, P shares an edge with 1 Li, and corners with 5 Li and 3 In.", "No moments survive from a start with parallel spins.", "The band gap is indirect, from the zone-boundary point k = (1, 0, 0) to Γ. The least direct gap lies at Γ. Here k is in the reciprocal axes of the conventional cell."]}, "run_times": {"relaxation_and_ground_state": ["The learned potential PET-MAD, first guess at the structure, which DFT may not use (14 atoms): 11 s on 4 vCPUs (Intel Xeon).", "r²SCAN single point, 2 runs (14 atoms): 21 s (288 k-points) and 26 s (60 k-points, spin-polarised) on 4 vCPUs (Intel Xeon).", "r²SCAN relaxation (14 atoms, 60 k-points, 5 steps): 24 s on 4 vCPUs (Intel Xeon).", "r²SCAN single point with band energies (14 atoms, 60 k-points, bands at 112 k-points): 6 s on 16 vCPUs (Intel Xeon).", "r²SCAN single point with band energies (14 atoms, 60 k-points, bands at 10 k-points): 7 s on 4 vCPUs (Intel Xeon).", "Together these used 7.5 vCPU-minutes."]}}